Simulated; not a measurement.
{"formula": "Yb2ZnOsO6", "space_group": "C2/m", "property": "magnetic ground state among collinear orders", "method": {"name": "r²SCAN", "program": "dft", "known_error": "On compounds of Ce, Yb and the actinides in our tests, it told rightly whether a magnet has a net moment or is an antiferromagnet in 29 of 41, and gave moments to 30 of 43 that have no magnetic order. Its competing phases and elements may have used any of our builds. Put on one zero, their energies agreed within 0.13 meV per atom in nine of ten, but about one magnetic run in fifty ended in another state."}, "notes": ["The moments are spins alone, and a site's is that within a sphere whose radius is about 0.4 of its atom's shortest bond. That holds only a third to three quarters of a 4d or 5d ion's spin.", "A label such as O1 counts that element's sites, in the structure's order.", "The values with spin–orbit coupling rest on a further run, with no atom moved and the spins started along c. All the others leave it out.", "r²SCAN binds trivalent Yb too weakly, by about 0.6 eV for each Yb atom beyond its usual error, and divalent YbCl₂ by 0.4, in our tests against measurement. It also puts Yb's filled 4f levels too high, which narrows the gap of a compound of divalent Yb or closes it.", "The magnetic orders were compared without spin–orbit coupling, which is strong on Os, and can change which is lowest.", "r²SCAN can give a metal moments that are too large, or that the real one lacks, and can choose the wrong order."], "caution": "Some of these results are doubtful; see the notes after them.", "structure": {"cell": {"a": 9.558, "b": 5.425, "c": 5.461, "beta": 124.24}, "sites": [["Yb", "4i", 0.249, 0, 0.7216], ["Zn", "2a", 0, 0, 0], ["Os", "2d", 0, 0.5, 0.5], ["O", "4i", 0.2646, 0, 0.1465], ["O", "8j", 0.0687, 0.2521, 0.3244]], "relaxed_in": "r²SCAN", "starting_structure": "a calculated one from the Alexandria database"}, "values": {"magnetic_order": "antiferromagnetic", "kind_of_order_is_decided_in_this_method": true, "net_moment_μB_per_formula_unit": 0.0, "site_moments_μB": {"Yb": [0.57, -0.57], "Os": [1.3, -1.3], "O1": [0.13, -0.13], "O2": [0.1, -0.1]}, "with_spin_orbit": {"sizes_of_spin_moments_μB": {"Yb": 0.47, "Os": 1.23}}, "without_it_on_the_same_k_points": {"sizes_of_spin_moments_μB": {"Yb": 0.57, "Os": 1.3}}, "list_of_orders": [{"order": "the ground state's order (spins opposed in all of the Os–Os pairs at 5.43 Å, none at 5.46 Å, half at 5.50 Å and none of the Os–Yb pairs at 3.24 Å)", "energy_meV_per_magnetic_atom": -5.3}, {"order": "spins opposed in all of the Os–Os pairs at 5.43 Å, all at 5.46 Å, half at 5.50 Å and none of the Os–Yb pairs at 3.24 Å", "energy_meV_per_magnetic_atom": -3.3}, {"order": "spins opposed in all of the Os–Os pairs at 5.43 Å, all at 5.46 Å, half at 5.50 Å and all of the Os–Yb pairs at 3.24 Å", "energy_meV_per_magnetic_atom": -1.3}, {"order": "parallel spins", "energy_meV_per_magnetic_atom": 0}]}, "ground_state": {"method": "r²SCAN", "program": "dft", "energy_above_hull_meV_per_atom": 81}, "notes_on_the_results": {"notes": ["By their coarse meshes of k-points, the list's energies can be several meV off.", "Os spins are opposed in all of the Os–Os pairs at 5.43 Å and in none at 5.46 Å. Yb spins are opposed in half of the Yb–Yb pairs at 3.64 Å and in all at 3.94 Å. The spins form (110) layers 1.1 to 2.2 Å apart, three up and three down.", "This is the lowest state found from 15 collinear starts. The list's distances and energies, per Yb or Os atom, are from rougher runs with fewer k-points, on the structure relaxed from parallel spins. With the two compared states relaxed and with the full k-points, this state lies 5.7 meV per Yb or Os atom below parallel spins. The list leaves out further states, from +1.8 up.", "In its magnetic order, a distortion strains the crystal by up to 0.3% and shifts atoms by up to 0.01 Å, which is averaged out in the structure that is given. Before that averaging, Yb has 7 O (5 at 2.24 to 2.33 and 2 at 2.81 to 2.85 Å).", "With an open 4f shell on Yb, the crystal may really have a gap: in our tests r²SCAN left none in NaYbS₂, to which HSE06 gave 2.2 eV."]}}